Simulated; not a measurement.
{"formula": "Rb2ZnSn", "space_group": "Cmcm", "property": "orbital make-up of the electronic states", "method": {"name": "r²SCAN, with Löwdin's projections of the states", "program": "our DFT code", "known_error": "In our tests on 61 crystals, our DFT code and VASP agreed within 0.05 eV on a centre and 1 point on a share nine times in ten, but another choice of orbitals often changes a share by 10 to 60% of itself, and typically moves a centre by 0.1 eV, or by 0.3 for an early metal's d and 0.7 for a metal's p."}, "notes": ["Our DFT code projects the states on free atoms' orbitals, made orthogonal by Löwdin's method, and our own script averages over energy, so counts and shares are approximate.", "A shell's centre is the mean energy of the middle 80% of its filled states, over all its element's atoms, and its marks are the means around their 10% and 90% points. Its count includes its share of the bonds, so a formally empty shell has one too.", "In our tests against measurement (in arXiv:1505.05245 and arXiv:2007.11150), r²SCAN put the d states of Zn and Cd 1.6 to 3.2 eV too high.", "Energies are from the valence-band top, and states are counted down to −17 eV. A shell may have gaps between its marks, so its centre is a mean and needn't be a level. Weight in a distant band can pull a mark far out, and the centre too.", "The shares of the highest filled and the lowest empty state are means over any states that are degenerate with them. Those within 0.3 eV can differ, since a flatter band nearby can outweigh that state.", "These states are calculated without spin–orbit coupling, which would split Rb 4p and Sn 5p."], "caution": "Some of these results are doubtful; see the notes after them.", "structure": {"cell": {"a": 11.403, "b": 8.259, "c": 6.721}, "sites": [["Rb", "8g", 0.1665, 0.3455, 0.25], ["Zn", "4a", 0, 0, 0], ["Sn", "4c", 0, 0.7623, 0.25]], "relaxed_in": "r²SCAN", "starting_structure": "a calculated one, made by putting other elements into a structure from the Materials Project or the Crystallography Open Database and relaxing it with the learned potential PET-OMat"}, "values": {"filled_shells": {"Rb 4p": {"electrons_per_atom": 6.0, "centre_eV": -12.68, "lower_mark_eV": -12.9, "upper_mark_eV": -12.5}, "Zn 3d": {"electrons_per_atom": 10.0, "centre_eV": -7.14, "lower_mark_eV": -7.4, "upper_mark_eV": -6.9}, "Sn 5s": {"electrons_per_atom": 1.7, "centre_eV": -6.51, "lower_mark_eV": -8.1, "upper_mark_eV": -3.0}, "Sn 5p": {"electrons_per_atom": 4.0, "centre_eV": -1.14, "lower_mark_eV": -3.3, "upper_mark_eV": -0.3}}, "shares_within_0.3_eV_of_the_valence_band_top_percent": {"Sn 5p": 80, "Zn 3d": 1, "the rest": 19}, "shares_within_0.3_eV_of_the_conduction_band_bottom_percent": {"Sn 5p": 16, "the rest": 84}, "shares_of_the_highest_filled_state_percent": {"Sn 5p": 88, "Zn 3d": 1, "the rest": 11}, "shares_of_the_lowest_empty_state_percent": {"Sn 5p": 19, "the rest": 81}}, "ground_state": {"method": "r²SCAN", "program": "our DFT code", "energy_above_hull_meV_per_atom": 0, "magnetic_order": "none"}, "notes_on_the_results": {"notes": ["The highest energy at which Rb 4p holds most of the states is −12.45 eV, and the next band begins 4.15 eV above that.", "The rest of the states lies in shells that aren't named, such as most elements' outer s, or in no orbital, as between the atoms. At the conduction-band bottom it is so large that the named shells are a poor description. Most metals' empty p shells aren't projected on, so their neighbours' counts and shares take in part of that weight.", "The remaining notes are on the crystal's structure and ground state.", "At its size, the gap in r²SCAN is typically 20 to 40% too narrow, by our tests, and can be under half the real one."]}, "run_times": {"this_property": ["Our DFT code, r²SCAN single point with density of states (8 atoms, 5×5×5 k-mesh, 9×9×9 k-mesh for the density of states): 26 s on 16 vCPUs (Intel Xeon)."]}}